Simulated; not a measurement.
{"formula": "SiC", "space_group": "F-43m", "property": "the elastic constants, and the bulk, shear and Young's moduli", "method": {"name": "small strains, starting from the crystal as relaxed in revPBE+D3", "program": "our DFT code", "run_in": "revPBE+D3", "as_run": ["Our DFT code strained the relaxed crystal, in revPBE+D3."], "in_general": "The cell is strained slightly along each independent direction, its atoms are relaxed, and the elastic constants are read from the stresses, in the ground state's own method and magnetic order. The moduli are Hill's means for a dense polycrystal at 0 K. They say how a perfect crystal gives at first, and nothing of when it yields or breaks. Our DFT code, VASP or ABINIT gives the forces and stresses, and our own scripts fit the constants to them. Outside our DFT code they also relax the atoms, and they correct VASP's stress for its cutoff."}, "notes": ["Our DFT code strained the relaxed crystal, in revPBE+D3."], "structure": {"cell": {"a": 4.333}, "sites": [["Si", "4a", 0, 0, 0], ["C", "4c", 0.25, 0.25, 0.25]], "relaxed_in": "revPBE+D3", "starting_structure": "a measured one from the Crystallography Open Database"}, "values": {"bulk_modulus_in_GPa": 225, "shear_modulus_in_GPa": 192, "Young's_modulus_in_GPa": 449}, "notes_on_the_results": {"notes": ["Elastic constants in GPa (atoms relaxed under strains of about 1%): C₁₁ = 396, C₁₂ = 140, C₄₄ = 253.", "A polycrystal, by Hill's mean: bulk modulus 225 GPa, shear modulus 192 GPa, Young's modulus 449 GPa, Poisson's ratio 0.17."]}, "run_times": {"this_calculation": ["Our DFT code, revPBE+D3 relaxation in a fixed cell for the elastic constants, 2 runs (2 atoms, 10×10×10 k-mesh, 3 steps): 2 to 3 s each on 4 vCPUs (Intel Xeon)."]}}